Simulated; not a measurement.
{"formula": "RbKHfS3", "space_group": "C2/c", "property": "effective masses", "method": {"name": "r²SCAN+rVV10 without spin–orbit coupling or phonons, as the bare bands' conductivity masses, averaged over each edge's carriers at 300 K", "program": "The DFT code and BoltzTraP2 26.3.1", "known_error": "In our tests against HSE06 with spin–orbit coupling, r²SCAN's mean masses were 8% off for the electrons of 12 semiconductors and 13% off for the holes of nine, which were mostly too light."}, "notes": ["A carrier's mass is the harmonic mean over directions.", "The distance to the next band is the least at one k-point, among the states within 0.1 eV of the edge.", "Coordinates of k are in the reciprocal axes of the conventional cell.", "The remaining notes are on the crystal's structure and ground state.", "The gap in r²SCAN+rVV10 is typically 20 to 30% too narrow, by our tests."], "structure": {"cell": {"a": 7.308, "b": 14.781, "c": 6.771, "beta": 104.22}, "sites": [["Rb", "4e", 0, 0.2494, 0.25], ["K", "4e", 0, 0.5903, 0.25], ["Hf", "4e", 0, 0.9521, 0.25], ["S", "4e", 0, 0.7921, 0.25], ["S", "8f", 0.2179, 0.0444, 0.5047]], "relaxed_in": "r²SCAN+rVV10", "starting_structure": "a calculated one from the Alexandria database"}, "values": {"electron_mass_mₑ": 1.4, "electron_masses_by_direction_mₑ": {"at 14° from [10−1]": 0.86, "at 10° from [101]": 1.8, "along b": 2.2}, "electron_density_of_states_mass_mₑ": 2.2, "effective_density_of_conduction_states_at_300_K_per_cm3": 8.3e+19, "conduction_bottom_at": "near k = (0.26, 0.99, 0.32)", "distance_to_the_next_conduction_band_eV": 0.41, "hole_mass_mₑ": 2.2, "hole_masses_by_direction_mₑ": {"at 11° from c": 1.1, "at 11° from the normal to the bc plane": 2.2, "along b": 33}, "hole_density_of_states_mass_mₑ": 3.8, "effective_density_of_valence_states_at_300_K_per_cm3": 1.8e+20, "valence_top_at": "near k = (0, 0.5, 0)", "distance_to_the_next_valence_band_eV": 0.01}, "ground_state": {"method": "r²SCAN+rVV10", "program": "dft", "energy_above_hull_meV_per_atom": 34, "magnetic_order": "none"}, "run_times": {"this_property": ["r²SCAN+rVV10 single point with band energies, 6 runs (12 atoms, 30 k-points): from 9 s (bands at 53 k-points) to 41 s (bands at 250 k-points) on 16 vCPUs (Intel Xeon), summing to 2.8 min.", "r²SCAN+rVV10 single point with band energies (12 atoms, 30 k-points, bands at 2 k-points): 10 s on 4 vCPUs (Intel Xeon).", "BoltzTraP2, band interpolation and Boltzmann transport (12 atoms, 5 bands, 643 irreducible k-points): 22 s on 4 vCPUs (Intel Xeon).", "Together these used 47 vCPU-minutes."]}}